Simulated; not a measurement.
{"property": "hyperfine couplings of a paramagnetic defect, as ESR and ENDOR would see them", "host": "zinc-blende GaP", "formula": "GaP", "defect": "S on a site of P next to Te on a site of P", "symbol": "S_P–Te_P", "charge": 1, "spin_S": "1/2", "method": "Every coupling is calculated by DFT, and not measured, in the plane-wave PAW program VASP 6.6.1 (a patched build), with the tensors as in Szász, Hornos, Marsman and Gali (Phys. Rev. B 88, 075202). Each is under its method's name: the screened hybrid HSE06; DD-PBE0, an unscreened hybrid with a share of 1/ε∞ = 0.107 of exact exchange (with ε∞ from r²SCAN in our DFT code); the meta-GGA r²SCAN; or the GGA PBEsol. With less exact exchange a trapped carrier tends to spread further. The cell has 216 sites, on r²SCAN's lattice from our DFT code, with one mean-value k-point, a cutoff of 280 eV and the PAW files Ga_GW, P_GW, S_GW and Te_GW. The starting structure and the spin came from an earlier search over sites, shapes and spins, in r²SCAN and HSE06 in our DFT code. HSE06 relaxed it at that spin, aiming at forces under 0.05 eV/Å. Each method was then made self-consistent at that one structure and spin, from HSE06's orbitals. To show the one k-point's error, which is probably smaller in the hybrids, PBEsol was also run on a 2×2×2 Monkhorst–Pack mesh. It leaves out the frozen core's polarisation at Ga, P, S and Te. No quadrupole coupling is given for Ga, as the field gradient there depends too much on the PAW file or on spin–orbit coupling. The calculation is scalar-relativistic, with no spin–orbit coupling, and so has no g shift and no orbital term. It has no vibrations either. Nuclear spins, moments and abundances are from EasySpin's table, after Stone (IAEA INDC(NDS)-0658 and 0650).", "lab_check": "For nuclei other than transition-metal guests' own, the method passed its check against 73 measured couplings of 45 centres: HSE06's median error in a coupling's size was 7%, with 65 within 30%. DD-PBE0's was 7%, r²SCAN's 10% and PBEsol's 19%. HSE06's median error in 16 measured quadrupole couplings' sizes was 8%, and 58 of 71 centres had the point group of their source's model. Signs weren't checked, and many of the measured values were read from abstracts or from others' tables. Another 8 measured centres have no finished calculation.", "known_error": "In tests in HSE06 on a few centres, the largest coupling of the atom with the most spin changed by up to 7% in a cell twice as large (5 centres, in SiC, AlN, Si₃N₄ and HfO₂), by up to 3% with a higher cutoff and finer grids (9 centres), and by under 1% when relaxed further (10). In the first two of those tests, weaker couplings changed by up to 11% and 6%. All of those were at the Γ point. For five more centres in smaller cells of InGaZnO₄, In₂O₃ and ZnO, three of them at a mean-value point, the higher cutoff and finer grids changed none by over 4%. In narrower gaps the spin reaches further, and the errors are larger: for Se⁺ in Si, in PBEsol, 512 sites on a mesh changed the nearest Si's coupling by about 20%, and a weaker one by over a factor of two. Each PAW file was tested on a few small radicals or free ions, against all-electron X2C in PySCF in the same functional, with the coupling's operator by our own code. Each isotope below has VASP's error in a for the worst test with s-like spin, and for the worst with pure p or d spin, whose a comes from polarisation alone, where there was such a test. Those errors are percentages of the all-electron HSE06 value, and a positive one lies on the side away from zero. With p or d spin, much of r²SCAN's and PBEsol's difference from HSE06 in a is this error in the core's treatment, so b and the atoms' spins compare the functionals more fairly. The field gradients weren't tested in that way. Quadrupole couplings of B, Zn, Ga, Ge and In may be somewhat off. Searching 61 defects again, with three times the random moves, found a lower state at 7 of their 183 stable charges (4%).", "definitions": "Couplings are for H = S·A·I, with the state's whole spin S, and include the sign of the isotope's magnetic moment. The isotropic part a is the contact term. The axial part b is half of the dipolar principal value of largest size, so an axial tensor has a + 2b along its axis and a − b across it. At g = 2, 28.0 MHz splits a line by 1 mT. Vzz is the electric field gradient's principal value of largest size, and η is |Vxx − Vyy|/|Vzz|. In the methods other than HSE06, b and Vzz are from the principal values whose axes lie nearest to HSE06's. An atom's spin is the net spin, in electrons, of all the space that is nearer to it than to any other atom, so a vacancy's is shared among its neighbours. The parts by angular momentum are those within its PAW sphere, which misses much of a diffuse orbital and can take in some of a neighbour's. Places are in Å from the defect's middle. They and the axes are in the Cartesian frame of the primitive cell below. A small v is a vacancy.", "notes": ["In the search this charge was never the lowest, at any Fermi level in the gap, so it would be seen only out of equilibrium, as after light or irradiation."], "structure_in_HSE06": {"in_words": "One S lies on a 4-fold site of P, with 4 Ga at 2.40 to 2.47 Å. One Te lies on a 4-fold site of P, with 4 Ga at 2.64 to 2.79 Å. Those two atoms are 3.83 Å apart.", "atoms_as_element_x_y_z_spin": ["S 1.35 -1.35 -0.12 0.09", "Te -1.35 1.35 0.12 0.00", "Ga 2.71 0.12 -1.44 0.03", "Ga -0.12 -2.71 -1.44 0.03", "Ga 2.67 -2.67 1.43 0.03", "Ga 0.24 -0.23 1.78 0.27", "Ga -2.95 -0.04 -1.45 0.00", "Ga 0.04 2.95 -1.45 0.00", "Ga -2.94 2.94 1.53 0.00"]}, "spin_on_all_atoms_by_element": {"HSE06": {"Ga": 0.59, "P": 0.33, "S": 0.09, "Te": 0.0}, "DD-PBE0": {"Ga": 0.58, "P": 0.34, "S": 0.08, "Te": 0.0}, "r²SCAN": {"Ga": 0.57, "P": 0.35, "S": 0.09, "Te": 0.0}, "PBEsol": {"Ga": 0.57, "P": 0.35, "S": 0.07, "Te": 0.0}, "PBEsol on the mesh": {"Ga": 0.58, "P": 0.35, "S": 0.07, "Te": 0.0}}, "isotopes": {"³³S": {"I": "3/2", "γ/2π_MHz/T": 3.272, "Q_barn": -0.0678, "natural_abundance_percent": 0.76, "tests_on_radicals": {"with s-like spin": {"all_electron_a_in_HSE06_MHz": 230, "VASP's_error_percent": {"HSE06": 1, "r²SCAN": -3, "PBEsol": 3}}, "with pure p spin": {"all_electron_a_in_HSE06_MHz": 34.3, "VASP's_error_percent": {"HSE06": -1, "r²SCAN": -18, "PBEsol": 18}}, "VASP's_error_in_b_in_HSE06_percent": 0}}, "¹²⁵Te": {"I": "1/2", "γ/2π_MHz/T": -13.545, "natural_abundance_percent": 7.07, "tests_on_radicals": {"with s-like spin": {"all_electron_a_in_HSE06_MHz": -3150, "VASP's_error_percent": {"HSE06": -4, "r²SCAN": -17, "PBEsol": 0}}, "with pure p spin": {"all_electron_a_in_HSE06_MHz": 307, "VASP's_error_percent": {"HSE06": 92, "r²SCAN": 212, "PBEsol": 50}}, "VASP's_error_in_b_in_HSE06_percent": 3}}, "⁶⁹Ga": {"I": "3/2", "γ/2π_MHz/T": 10.248, "Q_barn": 0.171, "natural_abundance_percent": 60.108, "tests_on_radicals": {"with s-like spin": {"all_electron_a_in_HSE06_MHz": 1783, "VASP's_error_percent": {"HSE06": 1, "r²SCAN": -4, "PBEsol": 1}}, "with pure p spin": {"all_electron_a_in_HSE06_MHz": -310, "VASP's_error_percent": {"HSE06": 6, "r²SCAN": 39, "PBEsol": 2}}, "VASP's_error_in_b_in_HSE06_percent": 3}}, "³¹P": {"I": "1/2", "γ/2π_MHz/T": 17.251, "natural_abundance_percent": 100.0, "tests_on_radicals": {"with s-like spin": {"all_electron_a_in_HSE06_MHz": 1159, "VASP's_error_percent": {"HSE06": 2, "r²SCAN": -4, "PBEsol": 3}}, "with pure p spin": {"all_electron_a_in_HSE06_MHz": 131, "VASP's_error_percent": {"HSE06": 14, "r²SCAN": -21, "PBEsol": 31}}, "VASP's_error_in_b_in_HSE06_percent": -1}}}, "about_the_shells": "No symmetry was imposed on the runs. The approximate point group has those of the crystal's operations that keep the nearby atoms within 0.07 Å (0.2 Å in a flexible network, if its bonds match), and the main spins and their couplings within 15%, in HSE06 or on a mesh if one was run. Spins and tensors are averaged over it, since the supercell and its k-point often have less symmetry than the defect. Where they split like nuclei by more than that, the group found is too low. A shell is the nuclei of one element that lie about as far from the defect's middle and whose principal values match within about 5% of the largest, by symmetry or by chance. Its values are their mean, and its place, neighbours and axis are those of one of them. Only the defect's own atoms, those with the most spin and the most strongly coupled are given, and none that lies nearly as close to the defect's image in the next cell. The values are for one frozen structure, whose spin can be gathered on fewer atoms than ESR finds. A real centre that hops or tunnels between like distortions shows their average, and one on another of the host's sites may differ.", "approximate_point_group": "Cs", "shells": [{"nucleus": "³³S", "count": 1, "role": "the defect's own", "place_Å": "1.35 -1.35 -0.12", "from_the_nearest_atom_with_the_most_spin_Å": 2.47, "neighbours": "4 Ga at 2.40 to 2.47 Å", "spin_on_each_atom": {"HSE06": 0.086, "DD-PBE0": 0.082, "r²SCAN": 0.086, "PBEsol": 0.073, "PBEsol on the mesh": 0.073}, "spin_in_its_sphere_in_HSE06": {"s": 0.028, "p": 0.025, "d": 0.006}, "isotropic_a_MHz": {"HSE06": 152, "DD-PBE0": 145, "r²SCAN": 142, "PBEsol": 129, "PBEsol on the mesh": 136}, "axial_b_MHz": {"HSE06": 3.83, "DD-PBE0": 3.67, "r²SCAN": 3.72, "PBEsol": 3.1, "PBEsol on the mesh": 3.05}, "principal_values_in_HSE06_MHz": [160, 148, 148], "axis_of_b_in_HSE06": "-0.52 0.52 0.69", "quadrupole_coupling_eQVzz/h_MHz": {"HSE06": 5.81, "DD-PBE0": 5.64, "r²SCAN": 5.65, "PBEsol": 5.15, "PBEsol on the mesh": 5.08}, "η_in_HSE06": 0.5}, {"nucleus": "¹²⁵Te", "count": 1, "role": "the defect's own", "place_Å": "-1.35 1.35 0.12", "from_the_nearest_atom_with_the_most_spin_Å": 2.79, "neighbours": "4 Ga at 2.64 to 2.79 Å", "spin_on_each_atom": {"HSE06": 0.0, "DD-PBE0": 0.002, "r²SCAN": -0.001, "PBEsol": 0.003, "PBEsol on the mesh": 0.003}, "spin_in_its_sphere_in_HSE06": {"s": 0.001, "p": -0.005, "d": 0.001}, "isotropic_a_MHz": {"HSE06": -69.6, "DD-PBE0": -83.6, "r²SCAN": -87.5, "PBEsol": -130, "PBEsol on the mesh": -139}, "axial_b_MHz": {"HSE06": 5.76, "DD-PBE0": 4.49, "r²SCAN": 6.63, "PBEsol": 3.19, "PBEsol on the mesh": 3.65}, "principal_values_in_HSE06_MHz": [-75.9, -74.7, -58.0], "axis_of_b_in_HSE06": "0.47 -0.47 0.74"}, {"nucleus": "⁶⁹Ga", "count": 1, "role": "the one with the most spin in HSE06", "place_Å": "0.24 -0.23 1.78", "neighbours": "2 P at 2.33 Å, 1 S at 2.47 Å and 1 Te at 2.79 Å", "spin_on_each_atom": {"HSE06": 0.266, "DD-PBE0": 0.242, "r²SCAN": 0.253, "PBEsol": 0.204, "PBEsol on the mesh": 0.203}, "spin_in_its_sphere_in_HSE06": {"s": 0.123, "p": 0.086, "d": 0.012}, "isotropic_a_MHz": {"HSE06": 2028, "DD-PBE0": 1874, "r²SCAN": 1918, "PBEsol": 1542, "PBEsol on the mesh": 1374}, "axial_b_MHz": {"HSE06": 40.0, "DD-PBE0": 35.4, "r²SCAN": 40.3, "PBEsol": 29.3, "PBEsol on the mesh": 31.1}, "principal_values_in_HSE06_MHz": [2108, 1992, 1984], "axis_of_b_in_HSE06": "0.71 -0.71 0.04"}, {"nucleus": "³¹P", "count": 2, "place_Å": "-1.54 -1.32 2.83", "from_the_nearest_atom_with_the_most_spin_Å": 2.33, "neighbours": "4 Ga at 2.33 to 2.35 Å", "spin_on_each_atom": {"HSE06": 0.083, "DD-PBE0": 0.08, "r²SCAN": 0.083, "PBEsol": 0.07, "PBEsol on the mesh": 0.066}, "spin_in_its_sphere_in_HSE06": {"s": 0.011, "p": 0.03, "d": 0.005}, "isotropic_a_MHz": {"HSE06": 243, "DD-PBE0": 223, "r²SCAN": 237, "PBEsol": 187, "PBEsol on the mesh": 169}, "axial_b_MHz": {"HSE06": 19.8, "DD-PBE0": 19.2, "r²SCAN": 19.3, "PBEsol": 16.3, "PBEsol on the mesh": 15.7}, "principal_values_in_HSE06_MHz": [282, 224, 221], "axis_of_b_in_HSE06": "0.69 0.52 -0.49"}, {"nucleus": "⁶⁹Ga", "count": 2, "place_Å": "-2.86 0.11 4.16", "from_the_nearest_atom_with_the_most_spin_Å": 3.91, "neighbours": "4 P at 2.35 to 2.36 Å", "spin_on_each_atom": {"HSE06": 0.026, "DD-PBE0": 0.025, "r²SCAN": 0.024, "PBEsol": 0.023, "PBEsol on the mesh": 0.023}, "spin_in_its_sphere_in_HSE06": {"s": 0.005, "p": 0.008, "d": 0.005}, "isotropic_a_MHz": {"HSE06": 87.2, "DD-PBE0": 86.8, "r²SCAN": 81.8, "PBEsol": 73.8, "PBEsol on the mesh": 68.5}, "axial_b_MHz": {"HSE06": 4.98, "DD-PBE0": 4.62, "r²SCAN": 4.94, "PBEsol": 3.96, "PBEsol on the mesh": 4.05}, "principal_values_in_HSE06_MHz": [97.2, 83.1, 81.3], "axis_of_b_in_HSE06": "-0.05 0.88 0.47"}, {"nucleus": "³¹P", "count": 2, "place_Å": "-4.21 -1.27 5.50", "from_the_nearest_atom_with_the_most_spin_Å": 5.89, "neighbours": "4 Ga at 2.35 to 2.36 Å", "spin_on_each_atom": {"HSE06": 0.016, "DD-PBE0": 0.017, "r²SCAN": 0.017, "PBEsol": 0.016, "PBEsol on the mesh": 0.016}, "spin_in_its_sphere_in_HSE06": {"s": 0.003, "p": 0.005, "d": 0.001}, "isotropic_a_MHz": {"HSE06": 73.0, "DD-PBE0": 76.1, "r²SCAN": 75.6, "PBEsol": 77.1, "PBEsol on the mesh": 64.2}, "axial_b_MHz": {"HSE06": 3.42, "DD-PBE0": 3.38, "r²SCAN": 3.47, "PBEsol": 2.95, "PBEsol on the mesh": 3.25}, "principal_values_in_HSE06_MHz": [79.9, 70.6, 68.6], "axis_of_b_in_HSE06": "0.48 0.71 -0.52"}, {"nucleus": "⁶⁹Ga", "count": 2, "place_Å": "2.71 0.12 -1.44", "from_the_nearest_atom_with_the_most_spin_Å": 4.08, "neighbours": "3 P at 2.33 to 2.35 Å and 1 S at 2.40 Å", "spin_on_each_atom": {"HSE06": 0.028, "DD-PBE0": 0.028, "r²SCAN": 0.026, "PBEsol": 0.028, "PBEsol on the mesh": 0.029}, "spin_in_its_sphere_in_HSE06": {"s": 0.003, "p": 0.015, "d": 0.002}, "isotropic_a_MHz": {"HSE06": 51.7, "DD-PBE0": 57.5, "r²SCAN": 52.3, "PBEsol": 52.9, "PBEsol on the mesh": 52.2}, "axial_b_MHz": {"HSE06": 6.53, "DD-PBE0": 6.66, "r²SCAN": 6.32, "PBEsol": 6.41, "PBEsol on the mesh": 7.03}, "principal_values_in_HSE06_MHz": [64.8, 45.5, 44.9], "axis_of_b_in_HSE06": "0.62 0.75 -0.23"}, {"nucleus": "³¹P", "count": 2, "place_Å": "4.03 -1.29 -2.74", "from_the_nearest_atom_with_the_most_spin_Å": 5.99, "neighbours": "4 Ga at 2.33 to 2.36 Å", "spin_on_each_atom": {"HSE06": 0.011, "DD-PBE0": 0.012, "r²SCAN": 0.011, "PBEsol": 0.012, "PBEsol on the mesh": 0.011}, "spin_in_its_sphere_in_HSE06": {"s": 0.001, "p": 0.001, "d": 0.001}, "isotropic_a_MHz": {"PBEsol": 30.3, "PBEsol on the mesh": 19.6}, "axial_b_MHz": {"HSE06": 1.57, "DD-PBE0": 1.58, "r²SCAN": 1.53, "PBEsol": 1.35, "PBEsol on the mesh": 1.52}, "principal_values_in_HSE06_MHz": [32.6, 28.7, 27.0], "axis_of_b_in_HSE06": "-0.44 0.78 0.44"}], "agreement_between_methods": {"about": "Each is against HSE06. The overlap is 1 − Σ|s − s′|/Σ(|s| + |s′|) over all atoms, and is 1 where their spins are the same. The counts and the mean are over the shells above that have a principal value of 5 MHz or more in HSE06, and the mean is of the changes' sizes, in the principal value whose axis lies nearest to that of HSE06's largest.", "DD-PBE0": {"overlap_of_the_atoms'_spins": 0.96, "shells_with_the_same_sign_of_a": "8 of 8", "same_strongest_shell": true, "mean_change_in_the_largest_principal_value_percent": 7}, "r²SCAN": {"overlap_of_the_atoms'_spins": 0.97, "shells_with_the_same_sign_of_a": "8 of 8", "same_strongest_shell": true, "mean_change_in_the_largest_principal_value_percent": 6}, "PBEsol": {"overlap_of_the_atoms'_spins": 0.89, "shells_with_the_same_sign_of_a": "8 of 8", "same_strongest_shell": true, "mean_change_in_the_largest_principal_value_percent": 20}}, "host_crystal": {"space_group": "F-43m", "primitive_cell_Å": ["2.7260 -2.7260 0.0000", "-2.7260 0.0000 -2.7260", "2.7260 2.7260 0.0000"], "supercell_matrix": [[-3, -6, -3], [-3, 0, 3], [-3, 0, -3]], "nearest_image_Å": 16.4}, "run_times": ["a rough start in PBEsol or PBEsol+U, an HSE06 relaxation, and the couplings in HSE06 and then in the three other methods, and in PBEsol on a mesh, in VASP (216 atoms): 5,372 s on 32 vCPUs (AMD EPYC)."]}